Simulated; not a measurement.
{"formula": "CdGaPS", "space_group": "R3m", "property": "point defect", "of": {"defect": "In on Cd's site"}, "method": {"name": "HSE06 supercell at one k-point, with the atoms held where r²SCAN left them after a search in PBEsol, and corrected for its size", "program": "VASP 6.6.1, with our DFT code for the band gap and the permittivities, and pydefect 0.10.1 for the correction"}, "notes": ["Charges from +1 to −1 were calculated, in a supercell of 48 atoms whose images lie 10.6 Å apart. There, at one mean-value k-point, away from Γ, VASP relaxed twelve defect structures with PBEsol, and then, with r²SCAN, the best at each charge that the defect held. A relaxation stops, often at its first step in the second functional, once it is predicted to gain under 4 meV more in the first or 8 meV in the second, and that gain is counted. One that runs out of steps may have up to 50 meV left. The size correction (after Kumagai and Oba) uses a static permittivity of 10.5 to 10.6 by axis.", "Only the nearest neighbours are listed, so longer bonds may be left out.", "A shallow level's depth isn't the hybrid's own, since the model takes its mass and permittivity from the study in r²SCAN.", "The remaining notes are on the crystal's structure and ground state.", "The gap in r²SCAN is typically 20 to 30% too narrow, by our tests."], "values": {"host_band_gap_eV": 2.13, "stable_charges": [1, 0], "transition_levels": [{"charges": "+1/0", "above_valence_band_eV": 2.11, "below_conduction_band_eV": 0.02, "kind": "shallow donor"}]}, "structure": {"cell": {"a": 3.949, "c": 19.997}, "sites": [["Cd", "3a", 0, 0, 0], ["Ga", "3a", 0, 0, 0.4949], ["P", "3a", 0, 0, 0.1261], ["S", "3a", 0, 0, 0.6112]], "relaxed_in": "r²SCAN", "starting_structure": "a calculated one, made by putting other elements into a structure from the Materials Project or the Crystallography Open Database and relaxing it with the learned potential PET-OMat"}, "ground_state": {"method": "r²SCAN", "program": "our DFT code", "energy_above_hull_meV_per_atom": 39, "magnetic_order": "none"}, "notes_on_the_results": {"notes": ["VASP then ran HSE06 on three of the defect's structures and on the perfect cell, with the atoms held. Those are the states that were stable in r²SCAN or might become so, and the hybrid hasn't tested any other charge. The valence-band top is the perfect cell's highest level, moved by r²SCAN's step from its k-point to the true top, and the gap of 2.1 eV is HSE06's by our DFT code.", "As the Fermi level rises through the gap, the defect's charge goes from +1 to 0. (+1/0) is shallow: no deeper state of its electron was found, and a hydrogen-like model with a calculated band mass of 0.14 free-electron masses binds it by roughly 0.017 eV. No negative state was found to be stable in the gap (though the crossing (+1/−1) lies only 0.31 eV inside the conduction band).", "Counting from the valence-band top, the study from r²SCAN's energies, in the same gap, has (+1/0) shallow, about 0.017 eV from the conduction-band bottom by a hydrogen-like model.", "At a charge of +1, it has 3 S at 2.47 Å and 1 P at 2.53 Å, where Cd had 1 P at 2.52 Å and 3 S at 2.54 Å."], "on_the_method": {"known_error": "Twenty donors' levels were 0.13 eV from measured ones on average, but the eight deeper than 0.1 eV were 0.3 off and the worst 1.2."}}, "run_times": {"this_property": ["Our DFT code, r²SCAN single point (4 atoms, 108 k-points): 5 s on 4 vCPUs (AMD EPYC).", "Our DFT code, HSE06 single point (4 atoms, 108 k-points): 11 s on 16 vCPUs (AMD EPYC).", "Our DFT code, r²SCAN single point with band energies (4 atoms, 256 k-points, bands at 4 k-points): 8 s on 4 vCPUs (AMD EPYC).", "Our DFT code, r²SCAN DFPT Γ-point phonons, permittivity and Born charges with their ground state (4 atoms, 196 k-points, 784-point k-mesh for the density and further k-points of its own for the field's response): 95 s on 4 vCPUs (AMD EPYC).", "pydefect, finite-size charge corrections, 18 runs: 2 to 4 s each on 4 vCPUs, summing to 49 s.", "Its runs, timed or not, include those on the perfect crystal, and the semilocal search for the defect's structures."]}}